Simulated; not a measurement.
{"formula": "Ag2TiF6", "space_group": "P4_2/mnm", "property": "doping limits", "method": {"name": "r²SCAN supercells of the charged native defects, at one k-point, corrected for their size, and set against HSE06's band edges", "program": "VASP 6.6.1, with our DFT code for the band edges and the permittivity, and pydefect 0.10.1 for the correction", "known_error": "Where two crystals' limits differed by 0.75 eV or more, the one with the lower value had reached the higher measured carrier density in 26 of 26 p-type pairs, mostly against three oxides, and 36 of 47 n-type ones, and in wide gaps the limits can be too hopeful by 0.7 eV or more."}, "notes": ["The limits are from vacancies of Ag, Ti and F; the vacancy of a whole TiF₆ ion; interstitial Ag, Ti and F; the antisites F on Ag, F on Ti, Ag on F, Ti on F, Ti on Ag and Ag on Ti. Net charges are in brackets, with any spin. With its electrons paired, each is taken at its usual charges, or, if it has none, at growing charges of both signs, up to one that is too great for it, and beyond 4 only as far as its ions' full charges lead. Unpaired electrons are tried where one of those states has a level for them. A listed state needn't be the defect's stable one anywhere in the gap, and at a high charge may include carriers that the host traps beside it. No molecular ion was calculated as an interstitial. The supercell has 72 atoms, and its images lie 10.4 Å apart. There, at one mean-value k-point, away from Γ, VASP relaxed 69 defect structures with PBEsol, and then, with r²SCAN, each defect's best at each charge that it held. A relaxation stops, often at its first step in the second functional, once it is predicted to gain under 4 meV more in the first or 8 meV in the second, and that gain is counted. One that runs out of steps may have up to 50 meV left. The size correction (after Kumagai and Oba) uses a static permittivity of 7.8 to 8.9 by axis.", "A limit is the Fermi level at which the first of these native defects costs nothing, and says nothing of whether a dopant dissolves or is shallow. The growth may be as rich in F as the element is at 0 K, and isn't limited by the hot gas.", "Aligned by the mean electrostatic potential, HSE06's valence-band top lies 1.02 eV below r²SCAN's, and its conduction-band bottom 0.68 eV above r²SCAN's, whose gap is 2.52 eV with the supercell's settings. HSE06 can make a gap this wide too narrow, and both limits too hopeful. In our tests the limits were up to 0.7 eV too hopeful in main-group oxides and nitrides, and the gaps fell shortest in salts, while those of titanates and a tantalate were about right. The chemical potentials are bounded by the crystal's competing phases, calculated in our DFT code with r²SCAN at 0 K. Any lower form of its own formula is ignored.", "The remaining notes are on the crystal's structure and ground state.", "r²SCAN puts Cu's and Ag's filled d levels too high, so such a compound's gap is typically 1 to 2 eV too narrow, and can close."], "structure": {"cell": {"a": 5.188, "c": 10.321}, "sites": [["Ag", "4e", 0, 0, 0.3406], ["Ti", "2a", 0, 0, 0], ["F", "4f", 0.2548, 0.2548, 0], ["F", "8j", 0.3226, 0.3226, 0.3683]], "relaxed_in": "r²SCAN", "starting_structure": "a calculated one from the Alexandria database"}, "values": {"host_band_gap_eV": 4.22, "p_type_limit_above_valence_band_eV": null, "n_type_limit_below_conduction_band_eV": null, "growth_for_these_limits": "the best for each doping", "are_only_lower_bounds": true}, "ground_state": {"method": "r²SCAN", "program": "our DFT code", "energy_above_hull_meV_per_atom": 11, "magnetic_order": "none"}, "notes_on_the_results": {"notes": ["p-type limit: not settled, since a calculation gave no energy for Ti on Ag (3+) and the whole cell rearranged around interstitial Ag (+), interstitial Ti (4+) and Ag on F (2+), which might pin first. The structures that did settle put it at −0.52 eV or more, counted from the valence-band top into the gap. Only with the Fermi level at that value would the F vacancy (+) cost nothing. This is with chemical potentials, counted from the elements at 0 K, of −1.16 eV for Ag, −12.52 eV for Ti and −1.41 eV for F, in equilibrium with solid AgTiF₅ (structure by analogy) and solid AgF₂ from the Materials Project. The limit depends on how stable solid AgTiF₅ really is, for which only a predicted structure was used.", "In that growth, with the Fermi level at the valence-band top, the formation energies, in the order in which the donors would pin it, are 0.52 eV for the F vacancy (+), 1.71 eV for the TiF₆ vacancy (2+), 2.87 eV for Ag on F (+, spin 1/2), 3.46 eV for F on Ti (+) and 11.69 eV for Ti on F (+). For a lower form of Ti on F (+), Ti on F (3+), Ti on F (5+) and Ti on F (2+) there is only a rough estimate from PBEsol, by which each would pin the Fermi level later. Around the F vacancy (+), its nearest Ti (at first 1.87 Å away) moves about 0.4 Å outwards.", "n-type limit: not settled, since the whole cell rearranged around F on Ag (2−), which might pin first. The structures that did settle put it at 1.82 eV or more, counted from the conduction-band bottom into the gap. With the Fermi level at that value, the Ag vacancy (−) costs nothing. This is with chemical potentials, counted from the elements at 0 K, of 0.00 eV for Ag, −7.88 eV for Ti and −2.57 eV for F, in equilibrium with elemental Ag and solid AgTiF₅ (structure by analogy).", "In that growth, with the Fermi level at the conduction-band bottom, the formation energies, in the order in which the acceptors would pin it, are −1.82 eV for the Ag vacancy (−), −1.55 eV for interstitial F (−), −3.35 eV for the Ti vacancy (4−), −1.78 eV for the Ti vacancy (3−, spin 1/2), −0.10 eV for Ag on Ti (3−), 0.03 eV for Ag on Ti (2−, spin 1/2) and 0.97 eV for the F vacancy (−). For F on Ti (3−), Ag on F (2−), Ag on F (4−), Ti on F (−) and Ti on F (3−) there is only a rough estimate from PBEsol, by which each would pin the Fermi level later. Around the Ag vacancy (−), its 6 nearest F (at first 2.38 to 2.52 Å away) move about 0.05 Å outwards.", "Interstitial F (+), F on Ag (2+), F on Ti (3+), Ag on F (4+) and Ag on F (3+) are left out, since each doesn't hold that charge here, and takes electrons from the valence band or from distant atoms. The F vacancy (2−) is left out, since it doesn't hold that charge here, and gives electrons to the conduction band or to distant atoms. F on Ag (4−), F on Ti (−) and F on Ti (5−) are left out, since each gave no energy, so a limit may in truth lie deeper in the gap. Whether a defect holds a charge was tested only in PBEsol or r²SCAN, so a state that is left out might be held with the Fermi level between r²SCAN's band edge and HSE06's. One of the runs for each of F on Ti (+), F on Ti (3+), Ti on F (5+), F on Ag (2−), F on Ti (3−), Ag on F (2−), Ag on F (4−) and Ti on F (3−) gave no usable energy, so a cheaper form may have been missed.", "The remaining notes are on the crystal's structure and ground state.", "The crystal lies 11 meV per atom above another structure of this formula, one built by analogy with a form of Li₂HfF₆, in space group P-31m."]}, "run_times": {"this_property": ["Our DFT code, r²SCAN single point, 2 runs (18 atoms): 8 s (36 k-points) and 12 s (150 k-points) on 4 vCPUs (Intel Xeon).", "Our DFT code, HSE06 single point with band energies (18 atoms, 75 k-points, bands at 1 k-point): 80 s on 16 vCPUs (Intel Xeon).", "Our DFT code, r²SCAN single point with band energies (18 atoms, 64 k-points, bands at 4 k-points): 11 s on 4 vCPUs (Intel Xeon).", "Our DFT code, r²SCAN DFPT Γ-point phonons, permittivity and Born charges with their ground state (18 atoms, 64 k-points, further k-points of its own for the field's response): 52 s on 16 vCPUs (AMD EPYC).", "pydefect, finite-size charge corrections, 67 runs: 2 to 4 s each on 4 vCPUs, summing to 2.9 min.", "Its runs, timed or not, include those on the perfect crystal, and any on an element, but not those behind its hull of competing phases."]}}